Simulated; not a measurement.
{"formula": "Ag2InTeSe4", "space_group": "I-4m2", "property": "plasma frequency and Fermi velocity", "method": {"name": "r²SCAN", "program": "The DFT code and BoltzTraP2 26.3.1", "known_error": "In our tests on 28 metals, its plasma frequencies missed the measured ones by 13% in the median and were mostly too high, most of all in the magnets Fe and FeSn, at 1.7 and 2.6 times the measured."}, "notes": ["BoltzTraP2 interpolated the bands from 657 irreducible k-points. The sums over the Fermi surface are at 300 K, without spin–orbit coupling. The plasma frequency is Drude's, unscreened. All electrons are taken to have one mean free path λ, which isn't calculated. Correlations that make electrons heavier are left out."], "values": {"plasma_frequency_eV": 4.47, "rms_fermi_velocity_1e5_m_per_s": 7.67, "resistivity_times_mean_free_path_1e-16_ohm_m2": 22.8, "lowest_plasma_frequency_eV": 1.5, "highest_plasma_frequency_eV": 5.37, "resistivity_times_mean_free_path_along_best_axis_1e-16_ohm_m2": 16.2, "resistivity_times_mean_free_path_along_worst_axis_1e-16_ohm_m2": 125}, "structure": {"cell": {"a": 5.701, "c": 11.447}, "sites": [["Ag", "2a", 0, 0, 0], ["Ag", "2c", 0, 0.5, 0.25], ["In", "2b", 0, 0, 0.5], ["Te", "2d", 0, 0.5, 0.75], ["Se", "4e", 0, 0, 0.2557], ["Se", "4f", 0, 0.5, 0.5031]], "relaxed_in": "r²SCAN", "starting_structure": "a calculated one from the Alexandria database"}, "ground_state": {"method": "r²SCAN", "program": "dft", "energy_above_hull_meV_per_atom": 65, "magnetic_order": "none"}, "notes_on_the_results": {"notes": ["The plasma frequency is 5.37 eV in the ab plane and 1.50 along c, with a root mean square of 4.47. On their own k-mesh, these sums have 0.30 states per eV and atom at the Fermi level.", "The resistivity times λ is 16.2 × 10⁻¹⁶ Ω m² in the ab plane and 125 along c, with a harmonic mean of 22.8."]}, "run_times": {"this_property": ["r²SCAN single point with band energies, 2 runs (8 atoms, 245 k-points): 25 s (bands at 46 k-points) and 28 s (bands at 105 k-points) on 4 vCPUs (Intel Xeon).", "r²SCAN single point with band energies, 5 runs (8 atoms, 245 k-points): from 19 s (bands at 278 k-points) to 33 s (bands at 657 k-points) on 16 vCPUs (AMD EPYC), summing to 1.9 min.", "BoltzTraP2, band interpolation and Boltzmann transport, 4 runs (8 atoms, 4 bands): from 5 s (46 irreducible k-points) to 13 s (657 irreducible k-points) on 4 vCPUs (AMD EPYC), summing to 36 s.", "Together these used 37 vCPU-minutes."]}}